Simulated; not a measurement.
{"formula": "K3AgZn2F9", "space_group": "P-3m1", "property": "relaxed structure and formation energy", "method": {"name": "r²SCAN", "program": "dft", "known_error": "On oxides and halides in our tests, it missed measured formation enthalpies by 0.07 eV per atom and volumes by 1% on average. Its competing phases and elements may have used any of our builds. Put on one zero, their energies agreed within 0.13 meV per atom in nine of ten, but about one magnetic run in fifty ended in another state."}, "notes": ["A learned potential took the relaxation's first steps, and DFT finished it. No distortion of lower symmetry was looked for, except any that an order of spins or orbitals brings, so the crystal may be unstable against one.", "The hull is built from a list of measured and predicted phases of these elements, in the same method. Most of those were relaxed by a learned potential and then loosely by DFT, which in a few left the potential's cell as it was.", "In our tests the cohesive energies of 22 transition metals missed by 0.4 eV per atom on average, and a compound carries its elements' errors in proportion.", "The states at the Fermi level are averaged over about 0.1 eV.", "A label such as K1 counts that element's sites, in the structure's order.", "The formation energy is relative to bcc K, fcc Ag, hcp Zn and F₂ molecules.", "Our list of phases has no other structure of this formula, so none was compared.", "Without a U, r²SCAN can turn an insulating oxide or halide with moments into a metal.", "r²SCAN can give a metal moments that are too large, or that the real one lacks, and can choose the wrong order."], "caution": "Some of these results are doubtful; see the notes after them.", "structure": {"cell": {"a": 5.842, "c": 7.205}, "sites": [["K", "1a", 0, 0, 0], ["K", "2d", "1/3", "2/3", 0.3355], ["Ag", "1b", 0, 0, 0.5], ["Zn", "2d", "1/3", "2/3", 0.8446], ["F", "3e", 0.5, 0, 0], ["F", "6i", 0.1748, 0.8252, 0.6807]], "relaxed_in": "r²SCAN", "before_relaxation": {"source": "a calculated one from the Alexandria database", "space_group": "P-3m1", "cell": {"a": 5.961, "c": 7.342}, "sites": [["K", "1a", 0, 0, 0], ["K", "2d", "1/3", "2/3", 0.3364], ["Ag", "1b", 0, 0, 0.5], ["Zn", "2d", "1/3", "2/3", 0.8443], ["F", "3e", 0.5, 0, 0], ["F", "6i", 0.1749, 0.8251, 0.6803]]}}, "values": {"formation_energy_eV_per_atom": -2.548, "energy_above_hull_meV_per_atom": 24, "cohesive_energy_eV_per_atom": 3.63, "band_gap_eV": 0.0, "states_at_fermi_level_per_eV_per_atom": 0.16, "unenhanced_sommerfeld_coefficient_mJ_per_K2_per_mol_of_atoms": 0.39, "density_g_per_cm3": 4.11, "volume_Å3_per_atom": 14.2, "magnetic_order": "ferromagnetic", "kind_of_order_is_decided_in_this_method": false, "net_moment_μB_per_formula_unit": 1.0, "dimensions_of_bonding": 3, "is_polar": false, "nearest_neighbours_Å": {"Zn–F": 1.99, "Ag–F": 2.2, "K–F": 2.9}, "neighbours": {"K1": "12 F (6 at 2.90 and 6 at 2.92 Å) [KF₁₂ cuboctahedron]", "K2": "12 F (6 at 2.92, 3 at 2.95 and 3 at 2.96 Å) [KF₁₂ cuboctahedron]", "Ag": "6 F at 2.20 Å [AgF₆ octahedron]", "Zn": "6 F (3 at 1.99 and 3 at 2.02 Å) [ZnF₆ octahedron]", "F1": "2 Zn at 2.02 Å (180° apart) and 4 K (2 at 2.92 and 2 at 2.95 Å)", "F2": "1 Zn at 1.99 Å, 1 Ag at 2.20 Å (Zn–F–Ag 180°) and 4 K (1 at 2.90, 2 at 2.92 and 1 at 2.96 Å)"}, "shortest_distances_of_other_pairs_Å": {"K–Zn": 3.54, "K–Ag": 3.58}, "lowest_mixture_of_other_formulas": [{"formula": "KZnF3", "space_group": "Pm-3m", "share_of_atoms": 0.667, "formation_energy_eV_per_atom": -2.836, "structure_is_from": "the Materials Project"}, {"formula": "KAgF3", "space_group": "Pnma", "share_of_atoms": 0.333, "formation_energy_eV_per_atom": -2.045, "structure_is_from": "the Materials Project"}], "energy_above_that_mixture_meV_per_atom": 24}, "notes_on_the_results": {"notes": ["Through its 6 F, Ag shares corners with 6 Zn. Through its 6 F, Zn shares corners with 3 Ag and 3 Zn (Zn–F–Zn 180°). That count leaves out K.", "The magnetic order is undecided, since the lowest states are too close to rank with confidence.", "The Ag ions lie on a symmetry axis and, by a rough count from the net moment, may have their d level partly filled. Uniform strains that split it led to no clearly lower state, but no run started from a Jahn–Teller distortion that alternates from ion to ion. So r²SCAN could have missed a gap that needs such a distortion, or an order of the orbitals or charges.", "Its Fermi level lies about 0.3 eV below a gap of about 3.4 eV, with 1 hole between them for every 15 atoms."]}, "run_times": {"relaxation_and_ground_state": ["The learned potential PET-MAD, first guess at the structure, which DFT may not use (15 atoms): 12 s on 4 vCPUs (Intel Xeon).", "r²SCAN single point, 8 runs (15 atoms): from 10 s (4×4×4 k-mesh, spin-polarised) to 21 s (72 k-points, spin-polarised, light settings) on 4 vCPUs (Intel Xeon), summing to 1.9 min.", "r²SCAN single point, 7 runs (spin-polarised): from 6 s (30 atoms, 72 k-points, light settings) to 53 s (60 atoms, 48 k-points, light settings) on 16 vCPUs, summing to 2.0 min.", "r²SCAN relaxation (15 atoms, 240 k-points, spin-polarised, 5 steps): 8 s on 16 vCPUs (AMD EPYC).", "r²SCAN single point with band energies, 4 runs (15 atoms, 486 k-points, spin-polarised): from 11 s (bands at 117 k-points) to 21 s (bands at 6 k-points) on 16 vCPUs, summing to 58 s.", "Together these used 58 vCPU-minutes."]}}